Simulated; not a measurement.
{"formula": "Ag2TeO3", "space_group": "P2_1/c", "property": "point defect", "of": {"defect": "Ag on Te's site"}, "method": {"name": "r²SCAN supercell at one k-point, searched from several starting structures in PBEsol, relaxed in VASP, given its energies by single points in our DFT code, corrected for its size, and set against HSE06's band edges", "program": "VASP 6.6.1 for the supercells' structures, with our DFT code for their energies, our DFT code for the band edges and the permittivity, our DFT code for the search for higher spins, and pydefect 0.10.1 for the correction", "known_error": "This sort of defect wasn't checked systematically, but donors' levels deeper than 0.1 eV were 0.4 eV from measured ones on average, and anion vacancies' 0.6 eV; formation energies were 0.5 eV off for Schottky and Frenkel pairs, nearly all in halides, and a like calculation of neutral oxygen vacancies was 0.8 eV off. All those tests but the oxygen vacancies' had VASP's energies for the supercells, and not our DFT code's. For those energies the cells weren't relaxed again in our DFT code, which would usually change the energies only slightly."}, "notes": ["Charges from +3 to −4 were calculated, in a supercell of 96 atoms whose images lie 11.8 Å apart. There, at one mean-value k-point, away from Γ, VASP relaxed 27 defect structures with PBEsol, and then, with r²SCAN, the best at each charge that the defect held. A relaxation stops, often at its first step in the second functional, once it is predicted to gain under 4 meV more in the first or 8 meV in the second, and that gain is counted. One that runs out of steps may have up to 50 meV left. The size correction (after Kumagai and Oba) uses a static permittivity of 10.0 to 13.6 by axis.", "The remaining notes are on the crystal's structure and ground state.", "r²SCAN puts Cu's and Ag's filled d levels too high, so such a compound's gap is typically 0.8 to 1.5 eV too narrow, and can close."], "caution": "Some of these results are doubtful; see the notes after them.", "structure": {"cell": {"a": 4.912, "b": 10.467, "c": 7.149, "beta": 93.43}, "sites": [["Ag", "4e", 0.2635, 0.0737, 0.3861], ["Ag", "4e", 0.2625, 0.7521, 0.8867], ["Te", "4e", 0.2427, 0.0978, 0.8642], ["O", "4e", 0.1409, 0.611, 0.6277], ["O", "4e", 0.2424, 0.531, 0.1799], ["O", "4e", 0.2753, 0.2377, 0.6997]], "relaxed_in": "r²SCAN", "starting_structure": "a measured one from the Crystallography Open Database"}, "values": {"host_band_gap_eV": 3.12, "stable_charges": null, "transition_levels": [{"charges": "+2/+1", "above_valence_band_eV": null, "below_conduction_band_eV": null}, {"charges": "+1/0", "above_valence_band_eV": null, "below_conduction_band_eV": null}, {"charges": "0/-1", "above_valence_band_eV": null, "below_conduction_band_eV": null}, {"charges": "-1/-2", "above_valence_band_eV": null, "below_conduction_band_eV": null}, {"charges": "-2/-3", "above_valence_band_eV": null, "below_conduction_band_eV": null}], "formation_energy_with_fermi_level_at_valence_band_top_eV": {"+2": null, "+1": null, "0": null, "-1": null, "-2": null, "-3": 7.64, "-4": 10.9}, "formation_energy_with_fermi_level_in_mid_gap_eV": null, "growth_for_these_energies": {"chemical_potentials_from_elements_at_0_K_eV": {"Ag": -0.01, "Te": -1.5}, "in_equilibrium_with": ["the phases into which the crystal would decompose, in its place", "solid TeO₂ from the Materials Project", "solid Ag₁₃O₆Te (structure by analogy)", "solid AgTeO₃ from the Materials Project"]}, "unpaired_electrons": {"+2": 1, "+1": null, "0": null, "-1": 2, "-2": 1, "-3": 0}}, "ground_state": {"method": "r²SCAN", "program": "our DFT code", "energy_above_hull_meV_per_atom": 32, "magnetic_order": "none"}, "notes_on_the_results": {"notes": ["Aligned by the mean electrostatic potential, HSE06's valence-band top lies 0.80 eV below r²SCAN's, and its conduction-band bottom 0.32 eV above r²SCAN's, whose gap is 2.00 eV with the supercell's settings. These values leave out spin–orbit coupling, which narrows the ground state's gap by 0.03 eV. Unless it is said below, a deep level stays put while those edges move, so its depth changes by that edge's shift.", "The formation energies and levels are from single points in our DFT code with r²SCAN, at the same k-point, on the structures that VASP relaxed: the perfect cell's and the defect's at charges of +3, +2, +1, 0, −1, −2, −3 and −4, and also as the trapped hole distorts it. The elements' energies are our DFT code's too, as the chemical potentials are. The structures, the spins, the orbitals that decide which states count and the relaxation that follows a capture are VASP's. So are r²SCAN's own gap and band edges above.", "At a charge of −3, it has 4 O at 2.35 to 2.73 Å, where Te had 3 O at 1.89 Å, and 2 O atoms have moved 0.8 to 1.1 Å away from the defect's site. At a charge of −2, with one unpaired electron and 59% of the atoms' spin on two O and one Ag, it has 4 O at 2.28 to 2.67 Å, where Te had 3 O at 1.89 Å, and one O atom has moved 1.1 Å away from the defect's site. At a charge of −1, with two unpaired electrons and 52% of the atoms' spin on one O and two Ag, it has 4 O at 2.25 to 2.69 Å, where Te had 3 O at 1.89 Å, and one O atom has moved 1.0 Å away from the defect's site. At a charge of 0, with one unpaired electron and 68% of the atoms' spin on two Ag and two O, it has 4 O at 2.02 to 2.13 Å, where Te had 3 O at 1.89 Å, and lies 0.8 Å off the site, and 2 O atoms have moved 0.7 to 0.8 Å off their sites. At a charge of +1, with two unpaired electrons and 68% of the atoms' spin on two Ag and three O, it has 4 O at 2.04 to 2.13 Å, where Te had 3 O at 1.89 Å, and lies 0.8 Å off the site, and 2 O atoms have moved 0.7 to 0.8 Å off their sites.", "By these energies the crystal can't form from O₂ at 1000 K and 1 bar (−1.10 eV for O), so, of the growths that its competing phases allow, the one that needs the least of that gas is taken, whether or not it is the best. These energies put the crystal 32 meV per atom above its competing phases of other formulas, so it is taken as level with them, which narrows the chemical potentials' range or fixes them.", "Where a closed shell's last filled and first empty orbitals lay close in energy and were at least partly localised, our DFT code relaxed it in r²SCAN both without spin and as a triplet. For the charge of +1, where they lay 0.34 eV apart, the triplet was then relaxed in VASP too, and there it lies 0.07 eV lower than the closed shell, and so takes its place. So the spin at +1 is unsure in r²SCAN. The same test on that triplet gave a quintet, which was then relaxed in VASP too, and there it lies 0.01 eV higher than the triplet. So the spin at +1 is unsure in r²SCAN. For the charge of −1, where they lay 0.32 eV apart, the triplet was then relaxed in VASP too, and there it lies 0.20 eV lower than the closed shell, and so takes its place. No state with opposed spins and no net moment was sought.", "The following capture's numbers are only for information, and aren't settled, since the energy of one of its two charges isn't. At a charge of −1 the defect can capture an electron from the conduction-band bottom, which frees 1.72 eV. The atoms then move, and give 0.42 eV to phonons, so the emission peaks at 1.29 eV. Of that relaxation, 0.17 eV is the correction for the cell's size, mostly for the ions' polarisation beyond it. The motion and its forces are only those within the cell. By the forces that set off that motion, the phonons' mean energy is 32 meV, and so the Huang–Rhys factor is 13. That makes the band 0.27 eV wide at half its height in the cold, and 0.37 eV at 300 K. The two states' parabolas cross 0.99 eV up, which is the classical barrier to capture without light. Any error in HSE06's gap passes into these energies.", "At a charge of +3, +1, 0 and −1 at least one starting structure didn't settle, or rearranged the whole cell, and is left out. Where Ag has a partly filled d or f shell, its levels are less sure, since r²SCAN misplaces such a shell.", "This method gives each carrier all of its band edge's move from r²SCAN to HSE06, or none of it, though a carrier may really take a part. Carriers that several atoms near the defect share are given none, which may leave the calculated state too low at a charge of +3, +2, +1, 0, −1 and −2. Carriers in a wide orbital are given all of it, which raises the calculated state by 0.8 eV at a charge of +3, and may be too much. So the energy at a charge of +3, +2, +1, 0, −1 or −2 turns on that, and isn't settled. That leaves the list of stable charges, the formation energy in mid-gap and the levels (+2/+1), (+1/0), (0/−1), (−1/−2) and (−2/−3) unsettled.", "With the Fermi level near enough to the conduction-band bottom its energy is below zero, so it would form until it had pushed the Fermi level back.", "The size correction reaches 2.2 eV, so the energy at a charge of −4 is less sure. Its structure at a charge of +2 isn't described here, and may differ by bonds that are broken or made. Each charge's spin was chosen at a k-point that splits degenerate levels, and in PBEsol unless another came close there or a triplet was run as above, so a higher one may be the true one. Only the nearest neighbours are listed, so longer bonds may be left out. HSE06 often makes so wide a gap too narrow, by a few tenths of an eV or, in the widest, by over 2 eV, so levels may lie further from one edge or both than is given, and one just inside the true gap may be missed. The edges' error also passes into the formation energies of charged states, and of those with a shallow or localised carrier.", "At some charges this defect may be lower with a carrier that traps itself beside it, since such a trap wasn't sought at every charge. So the values that this is likeliest to change aren't given, and the others are for the structures that were found."]}, "run_times": {"this_property": ["Our DFT code, r²SCAN single point, 11 runs: from 12 s (24 atoms, 36 k-points) to 2.1 min (96 atoms, 1 k-point, spin-polarised, charged cell) on 4 vCPUs, summing to 15 min.", "Our DFT code, HSE06 single point with band energies (24 atoms, 45 k-points, bands at 1 k-point): 5.6 min on 16 vCPUs (AMD EPYC).", "Our DFT code, r²SCAN single point with band energies (24 atoms, 72 k-points, bands at 4 k-points): 14 s on 16 vCPUs (AMD EPYC).", "Our DFT code, r²SCAN DFPT Γ-point phonons, permittivity and Born charges with their ground state (24 atoms, 48 k-points, further k-points of its own for the field's response): 2.0 min on 16 vCPUs (Intel Xeon).", "pydefect, finite-size charge corrections, 50 runs: 2 to 6 s each on 4 vCPUs, summing to 2.3 min.", "Our DFT code, r²SCAN relaxation of a supercell's atoms, to compare its spins, 5 runs (96 atoms, 1 k-point): from 3.3 min (4 steps) to 16 min (spin-polarised, 9 steps) on 4 vCPUs (Intel Xeon), summing to 42 min.", "Our DFT code, r²SCAN relaxation of a supercell's atoms, to compare its spins (96 atoms, 1 k-point, spin-polarised, 10 steps): 2.7 min on 16 vCPUs (Intel Xeon).", "Our DFT code, r²SCAN single point with band energies (24 atoms, 72 k-points, bands at 14 k-points): 46 s on 4 vCPUs (Intel Xeon).", "Its runs, timed or not, include those on the perfect crystal, and any on an element, but not those behind its hull of competing phases."]}}